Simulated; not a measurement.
{"formula": "Zr4Ti2C3S3", "space_group": "C2/c", "property": "orbital make-up of the electronic states", "method": {"name": "r²SCAN, with Löwdin's projections of the states", "program": "our DFT code", "known_error": "In our tests on 61 crystals, our DFT code and VASP agreed within 0.05 eV on a centre and 1 point on a share nine times in ten, but another choice of orbitals often changes a share by 10 to 60% of itself, and typically moves a centre by 0.1 eV, or by 0.3 for an early metal's d and 0.7 for a metal's p."}, "notes": ["Our DFT code projects the states on free atoms' orbitals, made orthogonal by Löwdin's method, and our own script averages over energy, so counts and shares are approximate.", "A shell's centre is the mean energy of the middle 80% of its filled states, over all its element's atoms, and its marks are the means around their 10% and 90% points. Its count includes its share of the bonds, so a formally empty shell has one too.", "Energies are from the Fermi level, and states are counted down to −17 eV. A shell may have gaps between its marks, so its centre is a mean and needn't be a level. Weight in a distant band can pull a mark far out, and the centre too.", "Densities of states are of both spins, and are converged to about 5%, except beside narrow peaks and in dips. Those at the Fermi level are averaged over about 0.1 eV, so beside a steep edge they take in its tail.", "The rest of the states lies in shells that aren't named, such as most elements' outer s, or in no orbital, as between the atoms. Most metals' empty p shells aren't projected on, so their neighbours' counts and shares take in part of that weight."], "values": {"filled_shells": {"Zr 4d": {"electrons_per_atom": 2.9, "centre_eV": null, "lower_mark_eV": null, "upper_mark_eV": -0.7}, "Ti 3d": {"electrons_per_atom": 2.8, "centre_eV": -2.93, "lower_mark_eV": -7.4, "upper_mark_eV": -0.5}, "C 2p": {"electrons_per_atom": 3.3, "centre_eV": -3.56, "lower_mark_eV": -5.0, "upper_mark_eV": -2.8}, "S 3p": {"electrons_per_atom": 4.6, "centre_eV": -5.08, "lower_mark_eV": -6.7, "upper_mark_eV": -3.0}}, "states_at_the_fermi_level_per_eV_per_atom": 0.2, "mean_states_per_eV_per_atom_in_ranges_from_the_fermi_level": {"−1.5 to 0 eV": 0.28, "−0.3 to 0 eV": 0.18, "0 to 0.3 eV": 0.31, "0 to 1.5 eV": 0.49}, "shares_at_the_fermi_level_percent": {"Zr 4d": 49, "Ti 3d": 41, "S 3p": 3, "C 2p": 3, "the rest": 4}, "states_at_the_fermi_level_per_eV_per_atom_of_its_element": {"Zr 4d": 0.3, "Ti 3d": 0.49, "C 2p": 0.025, "S 3p": 0.028}}, "structure": {"cell": {"a": 10.081, "b": 5.818, "c": 12.377, "beta": 105.71}, "sites": [["Zr", "8f", 0.1174, 0.0828, 0.1023], ["Zr", "8f", 0.2157, 0.083, 0.3977], ["Ti", "8f", 0.0519, 0.4169, 0.9064], ["C", "4c", 0.25, 0.25, 0], ["C", "8f", 0.0803, 0.2591, 0.5], ["S", "4e", 0, 0.9, 0.25], ["S", "8f", 0.1584, 0.4245, 0.2495]], "relaxed_in": "r²SCAN", "starting_structure": "a calculated one from the Open Quantum Materials Database"}, "ground_state": {"method": "r²SCAN", "program": "our DFT code", "energy_above_hull_meV_per_atom": 36, "magnetic_order": "none"}, "notes_on_the_results": {"notes": ["Part of Zr 4d lies far down, among the s bands, which pull its lower mark down to −9.7 eV, and can pull its centre too, which comes out at −3.77 eV, so neither is given as a value.", "Within 1.5 eV of the Fermi level the density of states, per eV and atom and averaged over about 0.1 eV, is highest (0.80) at the upper end of that range. Within 1.5 eV of the Fermi level it is lowest (0.17) at −0.15 eV."]}, "run_times": {"this_property": ["Our DFT code, r²SCAN single point with density of states (24 atoms, 192 k-points, 1,176-point k-mesh for the density of states): 85 s on 16 vCPUs (AMD EPYC)."]}}